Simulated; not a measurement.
{"formula": "K3CaNi2F9", "space_group": "P-3m1", "property": "magnetic ordering temperature, exchange couplings and magnons", "method": {"name": "r²SCAN+U (U = 2.4 eV on Ni) fit to collinear orders' energies, with a classical Monte Carlo", "program": "The DFT code and UppASD 6.0.2", "known_error": "On oxides and fluorides with a U it was mostly too low, and came within a quarter of the measured ordering temperature for 7 of 9 in our first test but only 1 of 11 in a second, where it gave 0.1 to 2 times the measured one, and it was far too high for a ferromagnetic iodide."}, "notes": ["The couplings are from the energies of collinear orders, with the relaxed crystal held. 12 runs were made, in cells of up to 30 atoms. The k-meshes have 24 to 64 points.", "The Curie–Weiss temperature is much rougher than an ordering temperature, and can have the wrong sign where couplings compete.", "A coupling's neighbours are the number of such pairs that an atom of its first site has, on average.", "With the same couplings, quantum spins S would have mean-field and Curie–Weiss temperatures (S + 1)/S times as large as these classical ones.", "With a U the couplings and magnons may still be too strong. Classical spins order too low, which can hide that in the temperature.", "The remaining notes are on the crystal's structure and ground state.", "In our tests on five chlorides and bromides, the gap in r²SCAN with a U was up to 1.5 eV too narrow. We have tested no fluoride, whose gap may be several eV too narrow.", "r²SCAN+U can choose the wrong magnetic order, or give one to a crystal that really has none."], "caution": "Some of these results are doubtful; see the notes after them.", "values": {"neel_temperature_K": 42, "mean_field_temperature_K": 119, "curie_weiss_temperature_K": -123, "model_keeps_the_order": true, "magnon_bandwidth_meV": 30, "fastest_magnon_speed_km_per_s": 11, "mean_spins_with_what_they_induce_μB": {"Ni": 2.0}, "chief_couplings": [{"pair": "Ni–Ni", "distance_Å": 4.07, "neighbours": 3, "spins": "opposed", "J_meV": -10.4}, {"pair": "Ni–Ni", "distance_Å": 5.84, "neighbours": 6, "spins": "parallel", "J_meV": -0.08}]}, "structure": {"cell": {"a": 5.836, "c": 7.224}, "sites": [["K", "1a", 0, 0, 0], ["K", "2d", "1/3", "2/3", 0.3167], ["Ca", "1b", 0, 0, 0.5], ["Ni", "2d", "1/3", "2/3", 0.8423], ["F", "3e", 0.5, 0, 0], ["F", "6i", 0.1741, 0.8259, 0.6817]], "relaxed_in": "r²SCAN+U (U = 2.4 eV on Ni)", "starting_structure": "a calculated one from the Alexandria database"}, "ground_state": {"method": "r²SCAN+U", "program": "dft", "energy_above_hull_meV_per_atom": 18, "magnetic_order": "antiferromagnetic"}, "notes_on_the_results": {"notes": ["They are fitted to E = −Σ J e·e over pairs of unit vectors, so a positive J favours parallel spins. There are 5 couplings, out to 7.2 Å, which take in those of longer bonds. Of the couplings, 3 are too small to tell from none, and taken as none. The fit misses the energies by 0.13 meV per spin, where those energies span 31 meV per spin.", "All of one atom's couplings add up to: Ni +30.7 meV. In such a sum each counts as positive where it favours this order. In the model, parallel spins lie 31 meV per spin above this order, with the structure held.", "In the model this order is stable against every small turn, so no spiral, canting or other order lies lower.", "In one direction its order has next to no stiffness, since its layers or chains are hardly coupled or since couplings cancel, and a lone layer or chain of such spins never quite orders. So the Monte Carlo's figure is only an estimate: the temperature at which the order spreads across the finite sample that was simulated, or across one of its layers. Whether and where the real crystal orders would depend on its anisotropy and on quantum fluctuations, which are left out.", "The magnons are from linear spin-wave theory without anisotropy. The long waves' speed in the slowest direction couldn't be settled."]}, "run_times": {"this_property": ["r²SCAN+U single point, 5 runs (spin-polarised): from 16 s (15 atoms, 4×4×4 k-mesh) to 30 s (30 atoms, 36 k-points) on 4 vCPUs (Intel Xeon), summing to 2.1 min.", "r²SCAN+U single point, 7 runs (30 atoms, 24 k-points, spin-polarised): 10 to 23 s each on 16 vCPUs, summing to 1.9 min.", "UppASD, classical Heisenberg Monte Carlo temperature scan with the model's ground state and spin waves (2 spins and 9 couplings per cell, supercells of some thousands of spins): 28 s on 16 vCPUs (AMD EPYC).", "Together these used 46 vCPU-minutes."]}}